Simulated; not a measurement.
{"formula": "Fe2IrGa", "space_group": "F-43m", "property": "magnetic moments under pressure", "method": {"name": "r²SCAN, from cells of slightly less and more volume with the shape and atoms relaxed, at 0 K", "program": "dft", "known_error": "In our tests of r²SCAN on three strongly magnetic metals, the net moment's fall with pressure was within 12% of the measured one in two of them, but three times too small in YFe₂, and in 29 crystals whose d ln m/d ln V was 1 or more, another meta-GGA found no magnetic order in half, and typically differed by a factor of two in the rest."}, "notes": ["The values leave out spin–orbit coupling.", "The remaining notes are on the crystal's structure and ground state.", "r²SCAN puts the magnetic metals Cr, Fe and Co too low in energy beside many of their compounds, so one that has been made can seem unstable, most of all where that element is among its competing phases.", "r²SCAN can give a metal moments that are too large, or that the real one lacks, and can choose the wrong order."], "structure": {"cell": {"a": 5.919}, "sites": [["Fe", "4a", 0, 0, 0], ["Fe", "4c", 0.25, 0.25, 0.25], ["Ir", "4b", 0.5, 0.5, 0.5], ["Ga", "4d", 0.75, 0.75, 0.75]], "relaxed_in": "r²SCAN", "starting_structure": "a calculated one from the Open Quantum Materials Database"}, "values": {"log_moment_slope_with_log_volume": 0.77, "hydrostatic_bulk_modulus_GPa": 197}, "ground_state": {"method": "r²SCAN", "program": "dft", "energy_above_hull_meV_per_atom": 22, "magnetic_order": "ferromagnetic"}, "notes_on_the_results": {"notes": ["With 2% less and more volume (steps of 0.02 in ln V), and the shape and atoms relaxed, in the same magnetic order, the pressure changes by +4.10 and −3.78 GPa, which is a bulk modulus of 197 GPa.", "The integral of the spin density's size, which is 1.62 μB per atom, changes by −1.62% when squeezed and by +1.45% when stretched, so d ln m/d ln V is 0.77. The net moment changes by −0.093 and +0.081 μB per formula unit."]}, "run_times": {"this_property": ["r²SCAN relaxation in a fixed cell, 3 runs (4 atoms, 16×16×16 k-mesh, spin-polarised, 1 step): 8 to 10 s each on 16 vCPUs (AMD EPYC), summing to 27 s."]}}